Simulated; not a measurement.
{"formula": "YMgAgAu", "space_group": "F-43m", "property": "Bader charges", "method": {"name": "r²SCAN, with Bader's analysis of the density", "program": "our DFT code", "known_error": "In our tests on over 100 crystals, our DFT code's and VASP's mean charges of an element differed by 0.01 e in the median, and by about 0.3 e at most, in perchlorates, where our DFT code's match a calculation with all the electrons."}, "notes": ["A Bader charge is not an oxidation state: in a salt it's usually smaller, and in an alloy it also counts how the atoms share the space.", "Our own script averages the atoms' charges, and gives any maximum of the density on a bond between two like atoms of a non-metal or metalloid to those atoms.", "Electrons between the atoms, as in an electride, count as an atom's unless the density has a maximum there.", "The values leave out spin–orbit coupling."], "structure": {"cell": {"a": 6.919}, "sites": [["Y", "4a", 0, 0, 0], ["Mg", "4b", 0.5, 0.5, 0.5], ["Ag", "4c", 0.25, 0.25, 0.25], ["Au", "4d", 0.75, 0.75, 0.75]], "relaxed_in": "r²SCAN", "starting_structure": "a calculated one from the Alexandria database"}, "values": {"mean_charges_e": {"Y": 1.72, "Mg": 1.52, "Ag": -1.25, "Au": -1.99}, "mean_basin_volumes_Å3": {"Y": 15.2, "Mg": 6.9, "Ag": 27.7, "Au": 33.1}}, "ground_state": {"method": "r²SCAN", "program": "our DFT code", "energy_above_hull_meV_per_atom": 19, "magnetic_order": "none"}, "run_times": {"this_property": ["Our DFT code, r²SCAN single point with Bader charges (4 atoms, 14×14×14 k-mesh): 12 s on 4 vCPUs (AMD EPYC)."]}}